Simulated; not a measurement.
{"formula": "CsLu7Se11", "space_group": "Cmce", "property": "the band gap in LAK, TASK, mTASK or HLE17, semilocal stand-ins for a hybrid", "method": {"name": "a meta-GGA made for gaps, starting from the crystal as relaxed in r²SCAN+rVV10", "program": "VASP 6.6.1", "settings": {"functional": "mTASK"}, "run_in": "mTASK", "in_general": "Each meta-GGA is self-consistent on the ground state's structure and magnetic order, without spin–orbit coupling. Against measured gaps, our mean signed errors for s–p semiconductors and for insulators over 4.5 eV were: TASK +0.1 and −0.5 eV, mTASK +0.4 and +0.5, LAK −0.2 and −2.4, HLE17 −0.3 and −1.7, and r²SCAN −0.6 and −2.5. All were low for oxides with empty d shells, and TASK averaged −0.7 in oxides and fluorides. VASP gives the levels, and our own scripts find the band edges. Any check in GPAW calls Libxc through a wrapper of our own for LAK and HLE17, and makes some of its PAW files afresh."}, "structure": {"cell": {"a": 15.807, "b": 13.809, "c": 19.452}, "sites": [["Cs", "8f", 0, 0.0863, 0.094], ["Lu", "8c", 0.25, 0.25, 0], ["Lu", "8d", 0.375, 0, 0], ["Lu", "8f", 0, 0.0945, 0.675], ["Lu", "16g", 0.1266, 0.1741, 0.3284], ["Lu", "16g", 0.2458, 0.0817, 0.8404], ["Se", "8e", 0.25, 0.2597, 0.25], ["Se", "8f", 0, 0.0763, 0.4111], ["Se", "8f", 0, 0.2382, 0.2463], ["Se", "16g", 0.1243, 0.1639, 0.582], ["Se", "16g", 0.1261, 0.1702, 0.9174], ["Se", "16g", 0.1286, 0.0012, 0.7469], ["Se", "16g", 0.2471, 0.0858, 0.4171]], "relaxed_in": "r²SCAN+rVV10", "starting_structure": "a measured one from the Crystallography Open Database"}, "values": {"band_gap_in_mTASK_in_eV": 2.79, "excess_of_the_least_direct_gap_over_the_band_gap_in_mTASK_in_eV": 0.12}, "notes_on_the_results": {"notes": ["Band gap in mTASK, by VASP, on the structure that r²SCAN+rVV10 gave: 2.79 eV, indirect, from Γ to the zone-boundary point k = (1, 0, 0). The least direct gap is 2.91 eV, at the zone-boundary point k = (1, 0, 0). Here k is in the reciprocal axes of the conventional cell.", "Band gap in r²SCAN+rVV10 itself, by our DFT code in the ground state: 1.77 eV, indirect, from Γ to the zone-boundary point k = (1, 0, 0)."]}, "run_times": {"this_calculation": ["VASP, mTASK ground state and band-edge search (76 atoms, 8 k-points): 2.9 h on 60 vCPUs (Intel Xeon)."]}}